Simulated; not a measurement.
{"material": "Mo₃Si on diamond(111)", "family": "contacts to diamond", "design": {"semiconductor": "diamond", "face": "(111)", "contact": "Mo3Si", "termination": null}, "name": "Mo₃Si on diamond(111)", "semiconductor": "diamond", "semiconductor_face": "(111)", "contact": "Mo3Si", "contact_structure": "A15", "contact_space_group": "Pm-3n", "spin": "none, so any magnetic order is left out", "terminating_element": null, "segregated_element": null, "method": "Periodic cells of alternating semiconductor and contact, each with two interfaces and its own orientation of the contact, which takes the strain. The learned potential PET-MAD chose each cell's endings and arrangement. Our DFT code then relaxed all but the semiconductor's middle in r²SCAN (PAW, 480 eV). A barrier joins r²SCAN's Fermi level to the bulk's HSE06 band edges through the electrostatic potential in that middle, with spin–orbit coupling in the valence edge. It and the interface energy are means of the cell's two interfaces. The interface energy is against the bulk semiconductor and the strained contact, whose strain energy is the learned potential's, at the chemical potentials given, which are in the middle of any range that is left free, and against the pure element for any added atoms. That with no reservoir has each cell at the potentials that favour it least, of those that the two crystals allow. A relaxation has settled once its forces are under 0.12 eV/Å and the next step promises under 0.03 eV, or once they are under 0.35 eV/Å and two steps have gained under 0.03 eV.", "check_against_measurements": {"summary": "This method failed its comparison with measurements on such contacts. Against published hole barriers of 38 contacts on bare or terminated diamond, it was 0.62 eV off (root mean square), and 0.31 eV too high on average. The difference between two contacts or terminations was 0.66 eV off, which ties with the 0.67 eV of predicting none. Compounds and interface energies are unchecked. That comparison came before terminated faces were made to keep their order, and a rerun of most of those cases was no better. The calculated gap is 5.30 eV, against a measured 5.47 (as quoted by Baumann and Nemanich, Journal of Applied Physics 83, 2072, 1998). So these values are this method's, and aren't known to be a real contact's.", "properties": {}}, "notes": ["every interface is clean and at 0 K; the search lets the outer 3 to 4 Å of each crystal mix, which for a reactive metal can take up most or all of the contact, as that may be only 11 Å thick", "the search is short and can miss the lowest arrangement, and the barriers have no image lowering or band bending", "the k-mesh is shifted to leave out the zone's centre, so states at a band's very edge aren't sampled; a negative barrier means that the Fermi level lies in the band, and its size is rough", "VASP supplied the band edges' small steps from the k-mesh to the true extrema, and the spin–orbit shift"], "electron_barrier_eV": 4.18, "hole_barrier_eV": 1.12, "hse06_band_gap_eV": 5.3, "interface_energy_J_per_m2": 3.42, "interface_energy_with_no_reservoir_J_per_m2": 3.56, "values_are": "means over the cells", "cells_without_a_result": 0, "barrier_standard_error_eV": 0.11, "barrier_standard_error_is": "from these cells' scatter", "chemical_potentials_against_the_elements_eV": {"C": 0.0, "Mo": -0.22, "Si": -0.66}, "cells": [{"contact_face": "(111)", "contact_strains_percent": [-3.6, -3.6], "area_angstrom2": 38.4, "formula": "C126Mo24Si9", "electron_barrier_eV": 4.07, "hole_barrier_eV": 1.23, "interface_energy_J_per_m2": 3.21, "k_mesh": [6, 6, 1], "largest_force_eV_per_angstrom": 0.328, "relaxation_settled": true, "thickest_mixed_layer_angstrom": 0.0, "contact_atoms": 33, "contact_atoms_over_3.6_angstrom_from_the_semiconductors": 23, "structure_from_the_learned_potential": {"lattice_angstrom": [[-1.259, 6.541, 0.0], [-5.035, -4.361, 0.0], [-0.0, -1.448, 31.163]], "species": ["Si", "Mo", "Mo", "Mo", "Si", "Mo", "Mo", "Mo", "Si", "C", "C", "C", "C", "C", "C", "C", "C", "C", "C", "C", "C", "C", "C", "C", "C", "C", "C", "C", "C", "C", "C", "C", "C", "C", "C", "C", "C", "C", "C", "C", "C", "C", "C", "C", "C", "C", "C", "C", "C", "C", "C", "C", "C", "C", "C", "C", "C", "C", "C", "C", "C", "C", "C", "C", "C", "C", "C", "C", "C", "C", "C", "C", "C", "C", "C", "C", "C", "C", "C", "C", "C", "C", "C", "C", "C", "C", "C", "C", "C", "C", "C", "C", "C", "C", "C", "C", "C", "C", "C", "C", "C", "C", "C", "C", "C", "C", "C", "C", "C", "C", "C", "C", "C", "C", "C", "C", "C", "C", "C", "C", "C", "C", "C", "C", "C", "C", "C", "C", "C", "C", "C", "C", "C", "C", "C", "Si", "Mo", "Mo", "Mo", "Si", "Mo", "Mo", "Mo", "Si", "Mo", "Mo", "Mo", "Si", "Mo", "Mo", "Mo", "Si", "Mo", "Mo", "Mo", "Si", "Mo", "Mo", "Mo"], "cartesian_positions_angstrom": [[-6.288, 2.182, -12.625], [-2.12, 1.233, -11.98], [-4.16, 3.408, -11.978], [-1.258, 4.084, -11.977], [-3.771, -0.722, -11.338], [-5.119, -2.712, -10.319], [-1.376, -0.904, -10.317], [-4.815, 1.437, -10.316], [-2.515, 2.902, -10.241], [-1.258, 0.711, -8.5], [-1.247, 5.088, -8.493], [-5.04, -1.486, -8.486], [-5.042, 2.904, -8.491], [-3.791, 0.75, -8.489], [-2.494, -1.454, -8.49], [-2.517, 2.904, -8.425], [-3.774, -0.722, -8.056], [-2.52, 1.437, -8.001], [-1.241, 3.63, -8.002], [-3.785, 3.64, -7.994], [-5.042, 1.461, -7.976], [-1.242, -0.732, -7.98], [-5.041, -2.932, -7.983], [-3.776, -0.73, -6.442], [-1.251, 3.638, -6.431], [-3.787, 3.635, -6.427], [-2.518, 1.443, -6.43], [-1.25, -0.727, -6.408], [-5.044, 1.451, -6.405], [-5.039, -2.92, -6.41], [-2.521, 4.354, -5.916], [-3.779, 2.181, -5.918], [-2.52, -0.007, -5.92], [-3.779, -2.181, -5.923], [-1.26, 2.179, -5.917], [-5.03, -0.008, -5.919], [-6.294, 2.177, -5.901], [-2.516, -0.003, -4.376], [-3.782, -2.183, -4.376], [-1.257, 2.179, -4.373], [-3.782, 2.177, -4.377], [-5.034, -0.002, -4.372], [-5.036, -4.362, -4.366], [-2.523, 4.363, -4.373], [-5.034, -1.452, -3.861], [-1.259, 5.084, -3.861], [-3.777, 0.726, -3.861], [-5.037, 2.906, -3.857], [-1.257, 0.725, -3.858], [-2.522, 2.904, -3.859], [-2.522, -1.454, -3.857], [-5.036, -1.454, -2.313], [-1.259, 5.088, -2.313], [-3.777, 0.727, -2.313], [-5.036, 2.907, -2.313], [-1.259, 0.727, -2.313], [-2.518, 2.907, -2.313], [-2.518, -1.454, -2.313], [-3.777, -0.727, -1.799], [-5.036, 1.454, -1.799], [-2.518, 1.454, -1.799], [-3.777, 3.634, -1.799], [-5.036, -2.907, -1.799], [-1.259, 3.634, -1.799], [-1.259, -0.727, -1.799], [-3.777, -0.727, -0.257], [-5.036, 1.454, -0.257], [-2.518, 1.454, -0.257], [-3.777, 3.634, -0.257], [-5.036, -2.907, -0.257], [-1.259, 3.634, -0.257], [-1.259, -0.727, -0.257], [-2.518, 0.0, 0.257], [-3.777, 2.18, 0.257], [-1.259, 2.18, 0.257], [-2.518, 4.361, 0.257], [-3.777, -2.18, 0.257], [-5.036, 0.0, 0.257], [-1.259, 6.541, 0.257], [-2.518, 0.0, 1.799], [-3.777, 2.18, 1.799], [-1.259, 2.18, 1.799], [-2.518, 4.361, 1.799], [-3.777, -2.18, 1.799], [-5.036, 0.0, 1.799], [-1.259, 6.541, 1.799], [-1.259, 0.727, 2.313], [-2.518, 2.907, 2.313], [-5.036, -1.454, 2.313], [-1.259, 5.088, 2.313], [-2.518, -1.454, 2.313], [-3.777, 0.727, 2.313], [-5.036, 2.907, 2.313], [-1.255, 0.733, 3.853], [-2.516, 2.907, 3.861], [-5.03, -1.451, 3.858], [-1.248, 5.093, 3.858], [-2.51, -1.449, 3.86], [-3.769, 0.732, 3.856], [-5.032, 2.913, 3.858], [-2.513, 1.454, 4.366], [-5.031, -2.902, 4.365], [-5.026, 1.46, 4.365], [-1.253, 3.641, 4.367], [-3.771, -0.724, 4.366], [-1.25, -0.72, 4.368], [-3.777, 3.636, 4.374], [-2.508, 1.453, 5.902], [-1.258, 3.634, 5.911], [-5.034, -2.909, 5.914], [-5.03, 1.448, 5.911], [-3.776, 3.627, 5.913], [-1.254, -0.732, 5.912], [-3.766, -0.739, 5.914], [-1.262, 2.179, 6.408], [-2.509, 0.007, 6.406], [-3.762, 2.172, 6.4], [0.002, 0.002, 6.42], [-2.525, 4.349, 6.417], [-5.023, -0.011, 6.42], [-3.771, -2.192, 6.439], [-1.273, 2.184, 7.975], [-2.513, 0.02, 7.981], [-3.766, 2.175, 7.978], [-5.036, -4.348, 7.99], [-2.532, 4.359, 7.984], [-5.028, -0.012, 7.991], [-3.778, -2.178, 8.046], [-1.257, 5.087, 8.426], [-2.52, 2.902, 8.489], [-5.061, -1.462, 8.48], [-2.511, -1.428, 8.482], [-1.262, 0.747, 8.486], [-5.024, 2.891, 8.487], [-3.771, 0.727, 8.492], [-1.253, 5.092, 10.24], [-1.129, 2.367, 10.314], [-2.421, -0.192, 10.314], [-3.986, 2.208, 10.317], [-3.771, -2.174, 11.341], [-4.642, 0.236, 11.978], [-0.386, 0.228, 11.978], [-2.507, 3.916, 11.978], [-2.511, 1.461, 12.625], [-4.716, 2.712, 13.401], [-2.496, -1.074, 13.403], [-5.36, -1.619, 13.403], [-1.253, 5.096, 14.104], [-2.832, 3.094, 14.854], [-0.935, 0.918, 14.856], [-3.769, 0.367, 14.857], [-3.77, -2.172, 15.581], [-0.936, 3.457, 16.307], [-5.033, 1.828, 16.308], [-1.569, -0.906, 16.309], [-2.512, 1.462, 17.058], [-4.087, -0.521, 17.76], [-3.44, 3.814, 17.761], [-5.046, -3.273, 17.761]]}, "structure_relaxed_in_r2scan": {"lattice_angstrom": [[-1.259, 6.541, 0.0], [-5.035, -4.361, 0.0], [-0.03, -1.509, 31.263]], "species": ["Si", "Mo", "Mo", "Mo", "Si", "Mo", "Mo", "Mo", "Si", "C", "C", "C", "C", "C", "C", "C", "C", "C", "C", "C", "C", "C", "C", "C", "C", "C", "C", "C", "C", "C", "C", "C", "C", "C", "C", "C", "C", "C", "C", "C", "C", "C", "C", "C", "C", "C", "C", "C", "C", "C", "C", "C", "C", "C", "C", "C", "C", "C", "C", "C", "C", "C", "C", "C", "C", "C", "C", "C", "C", "C", "C", "C", "C", "C", "C", "C", "C", "C", "C", "C", "C", "C", "C", "C", "C", "C", "C", "C", "C", "C", "C", "C", "C", "C", "C", "C", "C", "C", "C", "C", "C", "C", "C", "C", "C", "C", "C", "C", "C", "C", "C", "C", "C", "C", "C", "C", "C", "C", "C", "C", "C", "C", "C", "C", "C", "C", "C", "C", "C", "C", "C", "C", "C", "C", "C", "Si", "Mo", "Mo", "Mo", "Si", "Mo", "Mo", "Mo", "Si", "Mo", "Mo", "Mo", "Si", "Mo", "Mo", "Mo", "Si", "Mo", "Mo", "Mo", "Si", "Mo", "Mo", "Mo"], "cartesian_positions_angstrom": [[-6.287, 2.199, -12.719], [-2.096, 1.27, -11.998], [-4.149, 3.384, -12.004], [-1.292, 4.112, -12.039], [-3.768, -0.71, -11.375], [-5.12, -2.667, -10.362], [-1.385, -0.909, -10.352], [-4.798, 1.432, -10.371], [-2.501, 2.932, -10.247], [-1.266, 0.723, -8.484], [-1.256, 5.096, -8.48], [-5.04, -1.483, -8.476], [-5.045, 2.91, -8.479], [-3.804, 0.749, -8.488], [-2.491, -1.439, -8.483], [-2.52, 2.909, -8.414], [-3.776, -0.72, -8.063], [-2.532, 1.44, -8.003], [-1.246, 3.638, -7.996], [-3.786, 3.65, -7.996], [-5.042, 1.459, -7.966], [-1.257, -0.719, -7.965], [-5.043, -2.915, -7.964], [-3.774, -0.726, -6.443], [-1.255, 3.638, -6.425], [-3.791, 3.641, -6.425], [-2.519, 1.445, -6.429], [-1.248, -0.728, -6.403], [-5.037, 1.457, -6.403], [-5.037, -2.913, -6.404], [-2.521, 4.359, -5.914], [-3.774, 2.185, -5.919], [-2.516, -0.004, -5.924], [-3.783, -2.174, -5.918], [-1.261, 2.178, -5.916], [-5.031, -0.002, -5.924], [-6.292, 2.18, -5.901], [-2.518, 0.0, -4.369], [-3.78, -2.175, -4.368], [-1.263, 2.182, -4.366], [-3.776, 2.186, -4.372], [-5.031, 0.002, -4.371], [-5.031, -4.359, -4.361], [-2.522, 4.357, -4.366], [-5.039, -1.451, -3.857], [-1.26, 5.088, -3.858], [-3.775, 0.733, -3.86], [-5.033, 2.91, -3.854], [-1.256, 0.726, -3.857], [-2.519, 2.906, -3.855], [-2.52, -1.452, -3.857], [-5.036, -1.454, -2.313], [-1.259, 5.088, -2.313], [-3.777, 0.727, -2.313], [-5.036, 2.907, -2.313], [-1.259, 0.727, -2.313], [-2.518, 2.907, -2.313], [-2.518, -1.454, -2.313], [-3.777, -0.727, -1.799], [-5.036, 1.454, -1.799], [-2.518, 1.454, -1.799], [-3.777, 3.634, -1.799], [-5.036, -2.907, -1.799], [-1.259, 3.634, -1.799], [-1.259, -0.727, -1.799], [-3.777, -0.727, -0.257], [-5.036, 1.454, -0.257], [-2.518, 1.454, -0.257], [-3.777, 3.634, -0.257], [-5.036, -2.907, -0.257], [-1.259, 3.634, -0.257], [-1.259, -0.727, -0.257], [-2.518, 0.0, 0.257], [-3.777, 2.18, 0.257], [-1.259, 2.18, 0.257], [-2.518, 4.361, 0.257], [-3.777, -2.18, 0.257], [-5.036, 0.0, 0.257], [-1.259, 6.541, 0.257], [-2.518, 0.0, 1.799], [-3.777, 2.18, 1.799], [-1.259, 2.18, 1.799], [-2.518, 4.361, 1.799], [-3.777, -2.18, 1.799], [-5.036, 0.0, 1.799], [-1.259, 6.541, 1.799], [-1.259, 0.727, 2.313], [-2.518, 2.907, 2.313], [-5.036, -1.454, 2.313], [-1.259, 5.088, 2.313], [-2.518, -1.454, 2.313], [-3.777, 0.727, 2.313], [-5.036, 2.907, 2.313], [-1.256, 0.72, 3.856], [-2.518, 2.9, 3.858], [-5.033, -1.461, 3.857], [-1.253, 5.08, 3.856], [-2.511, -1.454, 3.857], [-3.774, 0.718, 3.855], [-5.031, 2.901, 3.858], [-2.516, 1.444, 4.361], [-5.031, -2.914, 4.368], [-5.033, 1.446, 4.365], [-1.256, 3.63, 4.366], [-3.774, -0.738, 4.371], [-1.248, -0.734, 4.369], [-3.777, 3.634, 4.369], [-2.51, 1.445, 5.901], [-1.259, 3.627, 5.916], [-5.03, -2.914, 5.923], [-5.028, 1.442, 5.915], [-3.78, 3.628, 5.921], [-1.25, -0.737, 5.918], [-3.771, -0.739, 5.924], [-1.26, 2.173, 6.411], [-2.508, -0.004, 6.408], [-3.766, 2.17, 6.406], [0.007, -0.001, 6.433], [-2.525, 4.346, 6.429], [-5.025, -0.014, 6.434], [-3.775, -2.19, 6.448], [-1.263, 2.168, 7.971], [-2.521, -0.003, 7.971], [-3.774, 2.166, 7.972], [-5.027, -4.354, 8.009], [-2.534, 4.352, 8.0], [-5.034, -0.028, 8.005], [-3.779, -2.192, 8.069], [-1.26, 5.08, 8.428], [-2.524, 2.893, 8.486], [-5.065, -1.48, 8.492], [-2.516, -1.434, 8.488], [-1.262, 0.725, 8.487], [-5.012, 2.879, 8.495], [-3.777, 0.715, 8.491], [-1.28, 5.06, 10.258], [-1.137, 2.358, 10.36], [-2.436, -0.245, 10.369], [-4.018, 2.198, 10.378], [-3.788, -2.2, 11.382], [-4.666, 0.247, 12.012], [-0.425, 0.182, 12.006], [-2.488, 3.88, 12.047], [-2.529, 1.433, 12.726], [-4.731, 2.693, 13.45], [-2.529, -1.106, 13.425], [-5.37, -1.654, 13.442], [-1.267, 5.064, 14.143], [-2.858, 3.076, 14.91], [-0.96, 0.888, 14.91], [-3.781, 0.336, 14.929], [-3.793, -2.209, 15.635], [-0.951, 3.408, 16.36], [-5.064, 1.788, 16.341], [-1.59, -0.945, 16.36], [-2.542, 1.42, 17.127], [-4.113, -0.57, 17.82], [-3.475, 3.776, 17.827], [-5.057, -3.312, 17.845]]}}, {"contact_face": "(111)", "contact_strains_percent": [-3.6, -3.6], "area_angstrom2": 38.4, "formula": "C140Mo24Si9", "electron_barrier_eV": 4.29, "hole_barrier_eV": 1.01, "interface_energy_J_per_m2": 3.64, "rough_electron_barriers_at_the_semiconductors_upper_and_lower_faces_from_the_field_in_its_middle_eV": [4.34, 4.24], "k_mesh": [6, 6, 1], "largest_force_eV_per_angstrom": 0.297, "relaxation_settled": true, "thickest_mixed_layer_angstrom": 0.0, "contact_atoms": 33, "contact_atoms_over_3.6_angstrom_from_the_semiconductors": 23, "structure_from_the_learned_potential": {"lattice_angstrom": [[-1.259, 6.541, 0.0], [-5.035, -4.361, 0.0], [-2.521, -0.004, 33.244]], "species": ["Si", "Mo", "Mo", "Mo", "Si", "Mo", "Mo", "Mo", "Si", "C", "C", "C", "C", "C", "C", "C", "C", "C", "C", "C", "C", "C", "C", "C", "C", "C", "C", "C", "C", "C", "C", "C", "C", "C", "C", "C", "C", "C", "C", "C", "C", "C", "C", "C", "C", "C", "C", "C", "C", "C", "C", "C", "C", "C", "C", "C", "C", "C", "C", "C", "C", "C", "C", "C", "C", "C", "C", "C", "C", "C", "C", "C", "C", "C", "C", "C", "C", "C", "C", "C", "C", "C", "C", "C", "C", "C", "C", "C", "C", "C", "C", "C", "C", "C", "C", "C", "C", "C", "C", "C", "C", "C", "C", "C", "C", "C", "C", "C", "C", "C", "C", "C", "C", "C", "C", "C", "C", "C", "C", "C", "C", "C", "C", "C", "C", "C", "C", "C", "C", "C", "C", "C", "C", "C", "C", "C", "C", "C", "C", "C", "C", "C", "C", "C", "C", "C", "C", "C", "C", "Si", "Mo", "Mo", "Mo", "Si", "Mo", "Mo", "Mo", "Si", "Mo", "Mo", "Mo", "Si", "Mo", "Mo", "Mo", "Si", "Mo", "Mo", "Mo", "Si", "Mo", "Mo", "Mo"], "cartesian_positions_angstrom": [[-3.779, 0.727, -14.697], [-1.657, -0.507, -14.026], [-3.772, 3.18, -14.029], [-0.874, 3.864, -14.028], [-5.037, -2.905, -13.402], [-2.398, 1.643, -12.41], [-3.682, -0.921, -12.409], [-5.262, 1.468, -12.412], [-2.524, 4.358, -12.279], [-1.293, 2.179, -10.536], [-6.278, 2.154, -10.542], [-3.767, -2.154, -10.545], [-3.771, 2.142, -10.529], [-2.556, 0.01, -10.528], [-5.006, 0.027, -10.528], [-2.522, 4.362, -10.443], [-5.048, -1.454, -10.091], [-1.254, 0.715, -10.094], [-5.032, 2.917, -10.093], [-2.527, 2.892, -9.993], [-1.244, 5.091, -9.997], [-2.535, -1.442, -9.996], [-3.775, 0.728, -9.972], [-1.256, 0.716, -8.483], [-5.05, -1.451, -8.478], [-5.03, 2.907, -8.482], [-2.524, 2.9, -8.444], [-1.254, 5.083, -8.447], [-2.526, -1.446, -8.448], [-3.774, 0.724, -8.439], [-5.036, -2.909, -7.989], [-3.785, 3.633, -7.954], [-1.26, 3.63, -7.95], [-1.262, -0.727, -7.951], [-2.511, 1.446, -7.948], [-3.79, -0.729, -7.944], [-5.034, 1.454, -7.95], [-5.036, -2.906, -6.429], [-3.78, 3.629, -6.414], [-1.259, -0.721, -6.408], [-1.255, 3.636, -6.411], [-3.781, -0.733, -6.404], [-5.039, 1.464, -6.41], [-2.51, 1.451, -6.41], [-0.002, 0.007, -5.897], [-1.256, 2.182, -5.904], [-2.519, 4.36, -5.906], [-3.778, -2.186, -5.9], [-5.034, 0.006, -5.899], [-3.773, 2.178, -5.896], [-2.52, 0.001, -5.894], [-0.0, 0.004, -4.36], [-1.258, 2.185, -4.365], [-2.514, 4.364, -4.366], [-3.776, -2.18, -4.36], [-3.772, 2.18, -4.358], [-2.519, 0.0, -4.356], [-5.035, 0.003, -4.361], [-5.035, -1.452, -3.85], [-1.258, 5.091, -3.851], [-3.776, 0.727, -3.847], [-5.034, 2.907, -3.85], [-1.258, 0.731, -3.852], [-2.516, 2.913, -3.851], [-2.514, -1.453, -3.85], [-5.036, -1.454, -2.313], [-1.259, 5.088, -2.313], [-3.777, 0.727, -2.313], [-5.036, 2.907, -2.313], [-1.259, 0.727, -2.313], [-2.518, 2.907, -2.313], [-2.518, -1.454, -2.313], [-3.777, -0.727, -1.799], [-5.036, 1.454, -1.799], [-2.518, 1.454, -1.799], [-3.777, 3.634, -1.799], [-5.036, -2.907, -1.799], [-1.259, 3.634, -1.799], [-1.259, -0.727, -1.799], [-3.777, -0.727, -0.257], [-5.036, 1.454, -0.257], [-2.518, 1.454, -0.257], [-3.777, 3.634, -0.257], [-5.036, -2.907, -0.257], [-1.259, 3.634, -0.257], [-1.259, -0.727, -0.257], [-2.518, 0.0, 0.257], [-3.777, 2.18, 0.257], [-1.259, 2.18, 0.257], [-2.518, 4.361, 0.257], [-3.777, -2.18, 0.257], [-5.036, 0.0, 0.257], [-1.259, 6.541, 0.257], [-2.518, 0.0, 1.799], [-3.777, 2.18, 1.799], [-1.259, 2.18, 1.799], [-2.518, 4.361, 1.799], [-3.777, -2.18, 1.799], [-5.036, 0.0, 1.799], [-1.259, 6.541, 1.799], [-1.259, 0.727, 2.313], [-2.518, 2.907, 2.313], [-5.036, -1.454, 2.313], [-1.259, 5.088, 2.313], [-2.518, -1.454, 2.313], [-3.777, 0.727, 2.313], [-5.036, 2.907, 2.313], [-1.27, 0.72, 3.851], [-2.518, 2.895, 3.849], [-5.038, -1.454, 3.846], [-1.26, 5.087, 3.849], [-2.518, -1.458, 3.85], [-3.78, 0.727, 3.846], [-5.035, 2.909, 3.848], [-3.775, -0.725, 4.358], [-5.047, -2.908, 4.352], [-3.773, 3.625, 4.364], [-5.033, 1.456, 4.367], [-1.263, 3.63, 4.365], [-1.261, -0.733, 4.365], [-2.524, 1.446, 4.376], [-3.77, -0.735, 5.903], [-5.041, -2.901, 5.897], [-3.777, 3.619, 5.902], [-1.257, 3.631, 5.91], [-1.261, -0.726, 5.908], [-5.036, 1.455, 5.915], [-2.511, 1.453, 5.937], [-3.776, -2.19, 6.395], [-2.529, 4.356, 6.402], [-5.025, -0.012, 6.408], [-5.033, -4.348, 6.406], [-2.513, -0.006, 6.437], [-1.258, 2.19, 6.44], [-3.776, 2.17, 6.44], [-3.773, -2.186, 7.925], [-2.533, 4.352, 7.946], [-5.025, -0.016, 7.951], [-5.034, -4.344, 7.951], [-1.262, 2.188, 8.046], [-2.509, -0.002, 8.044], [-3.784, 2.174, 8.048], [-1.259, 5.087, 8.4], [-4.995, -1.469, 8.478], [-2.543, -1.482, 8.481], [-5.048, 2.943, 8.484], [-1.234, 0.728, 8.493], [-2.534, 2.929, 8.493], [-3.792, 0.698, 8.489], [-1.264, 5.083, 10.237], [-5.162, -3.095, 10.364], [-3.552, 3.618, 10.364], [-3.879, -0.529, 10.368], [-2.521, 1.452, 11.36], [-5.047, 1.904, 11.985], [-0.867, 3.409, 11.986], [-1.651, -0.962, 11.986], [-3.778, -2.182, 12.654], [-0.936, 0.894, 13.426], [-3.796, 0.356, 13.427], [-2.834, 3.1, 13.429], [-1.262, 5.085, 14.119], [-5.358, -1.643, 14.87], [-2.524, -1.089, 14.87], [-4.724, 2.72, 14.872], [-2.522, 1.452, 15.6], [-4.723, 0.18, 16.33], [-2.521, 3.991, 16.33], [-0.326, 0.178, 16.331], [-3.782, -2.182, 17.08], [-4.11, 2.005, 17.772], [-1.251, 2.545, 17.772], [-2.215, -0.202, 17.774]]}, "structure_relaxed_in_r2scan": {"lattice_angstrom": [[-1.259, 6.541, 0.0], [-5.035, -4.361, 0.0], [-2.503, 0.05, 33.37]], "species": ["Si", "Mo", "Mo", "Mo", "Si", "Mo", "Mo", "Mo", "Si", "C", "C", "C", "C", "C", "C", "C", "C", "C", "C", "C", "C", "C", "C", "C", "C", "C", "C", "C", "C", "C", "C", "C", "C", "C", "C", "C", "C", "C", "C", "C", "C", "C", "C", "C", "C", "C", "C", "C", "C", "C", "C", "C", "C", "C", "C", "C", "C", "C", "C", "C", "C", "C", "C", "C", "C", "C", "C", "C", "C", "C", "C", "C", "C", "C", "C", "C", "C", "C", "C", "C", "C", "C", "C", "C", "C", "C", "C", "C", "C", "C", "C", "C", "C", "C", "C", "C", "C", "C", "C", "C", "C", "C", "C", "C", "C", "C", "C", "C", "C", "C", "C", "C", "C", "C", "C", "C", "C", "C", "C", "C", "C", "C", "C", "C", "C", "C", "C", "C", "C", "C", "C", "C", "C", "C", "C", "C", "C", "C", "C", "C", "C", "C", "C", "C", "C", "C", "C", "C", "C", "Si", "Mo", "Mo", "Mo", "Si", "Mo", "Mo", "Mo", "Si", "Mo", "Mo", "Mo", "Si", "Mo", "Mo", "Mo", "Si", "Mo", "Mo", "Mo", "Si", "Mo", "Mo", "Mo"], "cartesian_positions_angstrom": [[-3.786, 0.708, -14.81], [-1.678, -0.547, -14.081], [-3.738, 3.156, -14.102], [-0.884, 3.882, -14.08], [-5.033, -2.92, -13.497], [-2.367, 1.632, -12.446], [-3.698, -0.966, -12.461], [-5.291, 1.486, -12.459], [-2.536, 4.345, -12.303], [-1.296, 2.173, -10.544], [-6.277, 2.157, -10.549], [-3.767, -2.149, -10.558], [-3.768, 2.15, -10.538], [-2.556, 0.011, -10.54], [-5.013, 0.032, -10.535], [-2.525, 4.361, -10.457], [-5.044, -1.45, -10.115], [-1.259, 0.715, -10.111], [-5.034, 2.916, -10.116], [-2.528, 2.896, -10.01], [-1.253, 5.092, -10.015], [-2.533, -1.442, -10.013], [-3.78, 0.731, -9.992], [-1.258, 0.716, -8.499], [-5.051, -1.457, -8.501], [-5.029, 2.91, -8.497], [-2.53, 2.896, -8.462], [-1.254, 5.086, -8.466], [-2.527, -1.445, -8.466], [-3.78, 0.726, -8.456], [-5.038, -2.914, -8.005], [-3.782, 3.636, -7.971], [-1.265, 3.63, -7.973], [-1.261, -0.726, -7.978], [-2.515, 1.442, -7.969], [-3.79, -0.728, -7.966], [-5.036, 1.455, -7.962], [-5.034, -2.901, -6.438], [-3.78, 3.637, -6.422], [-1.261, -0.723, -6.429], [-1.255, 3.631, -6.424], [-3.782, -0.726, -6.42], [-5.034, 1.465, -6.417], [-2.508, 1.454, -6.425], [-0.003, 0.008, -5.919], [-1.255, 2.179, -5.913], [-2.516, 4.361, -5.915], [-3.78, -2.178, -5.914], [-5.037, 0.005, -5.91], [-3.77, 2.182, -5.91], [-2.519, 0.004, -5.905], [-0.0, 0.005, -4.374], [-1.255, 2.186, -4.37], [-2.514, 4.364, -4.37], [-3.771, -2.176, -4.369], [-3.775, 2.184, -4.369], [-2.522, 0.002, -4.363], [-5.031, 0.012, -4.37], [-5.032, -1.445, -3.861], [-1.255, 5.093, -3.856], [-3.776, 0.735, -3.853], [-5.035, 2.91, -3.858], [-1.259, 0.731, -3.859], [-2.517, 2.91, -3.856], [-2.513, -1.451, -3.854], [-5.036, -1.454, -2.313], [-1.259, 5.088, -2.313], [-3.777, 0.727, -2.313], [-5.036, 2.907, -2.313], [-1.259, 0.727, -2.313], [-2.518, 2.907, -2.313], [-2.518, -1.454, -2.313], [-3.777, -0.727, -1.799], [-5.036, 1.454, -1.799], [-2.518, 1.454, -1.799], [-3.777, 3.634, -1.799], [-5.036, -2.907, -1.799], [-1.259, 3.634, -1.799], [-1.259, -0.727, -1.799], [-3.777, -0.727, -0.257], [-5.036, 1.454, -0.257], [-2.518, 1.454, -0.257], [-3.777, 3.634, -0.257], [-5.036, -2.907, -0.257], [-1.259, 3.634, -0.257], [-1.259, -0.727, -0.257], [-2.518, 0.0, 0.257], [-3.777, 2.18, 0.257], [-1.259, 2.18, 0.257], [-2.518, 4.361, 0.257], [-3.777, -2.18, 0.257], [-5.036, 0.0, 0.257], [-1.259, 6.541, 0.257], [-2.518, 0.0, 1.799], [-3.777, 2.18, 1.799], [-1.259, 2.18, 1.799], [-2.518, 4.361, 1.799], [-3.777, -2.18, 1.799], [-5.036, 0.0, 1.799], [-1.259, 6.541, 1.799], [-1.259, 0.727, 2.313], [-2.518, 2.907, 2.313], [-5.036, -1.454, 2.313], [-1.259, 5.088, 2.313], [-2.518, -1.454, 2.313], [-3.777, 0.727, 2.313], [-5.036, 2.907, 2.313], [-1.263, 0.721, 3.859], [-2.518, 2.903, 3.863], [-5.036, -1.455, 3.854], [-1.261, 5.085, 3.859], [-2.517, -1.46, 3.858], [-3.772, 0.725, 3.86], [-5.041, 2.899, 3.858], [-3.774, -0.728, 4.364], [-5.044, -2.906, 4.366], [-3.782, 3.622, 4.366], [-5.034, 1.444, 4.372], [-1.259, 3.632, 4.37], [-1.26, -0.73, 4.372], [-2.517, 1.45, 4.382], [-3.77, -0.729, 5.908], [-5.042, -2.91, 5.909], [-3.778, 3.624, 5.906], [-1.265, 3.627, 5.917], [-1.257, -0.73, 5.916], [-5.028, 1.45, 5.919], [-2.516, 1.451, 5.946], [-3.776, -2.187, 6.394], [-2.53, 4.357, 6.411], [-5.035, -0.013, 6.412], [-5.029, -4.361, 6.414], [-2.505, -0.005, 6.445], [-1.262, 2.184, 6.45], [-3.78, 2.173, 6.448], [-3.778, -2.186, 7.934], [-2.524, 4.35, 7.96], [-5.028, -0.008, 7.962], [-5.036, -4.352, 7.962], [-1.262, 2.179, 8.065], [-2.515, -0.011, 8.059], [-3.782, 2.174, 8.068], [-1.259, 5.088, 8.41], [-5.001, -1.465, 8.485], [-2.542, -1.492, 8.482], [-5.051, 2.937, 8.482], [-1.233, 0.724, 8.505], [-2.534, 2.926, 8.5], [-3.788, 0.696, 8.504], [-1.248, 5.097, 10.252], [-5.191, -3.089, 10.395], [-3.528, 3.597, 10.405], [-3.863, -0.492, 10.407], [-2.528, 1.46, 11.44], [-5.082, 1.924, 12.049], [-0.848, 3.447, 12.028], [-1.641, -0.982, 12.026], [-3.775, -2.169, 12.753], [-0.935, 0.918, 13.466], [-3.785, 0.377, 13.462], [-2.834, 3.118, 13.474], [-1.266, 5.108, 14.164], [-5.35, -1.621, 14.933], [-2.525, -1.067, 14.951], [-4.708, 2.73, 14.932], [-2.515, 1.474, 15.657], [-4.715, 0.209, 16.381], [-2.504, 4.016, 16.362], [-0.322, 0.219, 16.381], [-3.764, -2.16, 17.149], [-4.096, 2.032, 17.848], [-1.243, 2.573, 17.851], [-2.196, -0.168, 17.84]]}}], "notes_on_the_results": {"notes": ["the search could add or remove atoms at the chemical potentials given, as if from a reservoir, and the interface energy includes what that gained; had the two crystals been their only source, with pure elements left over, the same cells would give 3.56 J/m², or less if those elements reacted in turn"]}, "run_times": ["structure search with the learned potential PET-MAD, 2 runs (159 to 173 atoms): 842 to 852 s each on 16 vCPUs (AMD EPYC).", "r²SCAN relaxation in our DFT code, 2 runs (159 to 173 atoms): 136 to 155 s each on 16 vCPUs (AMD EPYC).", "r²SCAN single point in our DFT code (159 atoms): 532 s on 16 vCPUs (AMD EPYC).", "r²SCAN single point in our DFT code (173 atoms): 174 s on 16 vCPUs (AMD EPYC)."]}